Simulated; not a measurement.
{"formula": "Cu2Ga2Se3S", "space_group": "C2", "property": "refractive index and optical absorption", "method": {"name": "r²SCAN by independent particles, moved to HSE06's gap, without excitons, local fields, phonons or spin–orbit coupling", "program": "dft", "known_error": "In our tests on 54 crystals with direct gaps over 1.2 eV, it missed the refractive index measured below the gap by 3% on average, while Abbe numbers were about a quarter too high, and absorption near the edge was often only half the measured."}, "notes": ["The onsets share the error of HSE06's gap. In our tests on 80 compounds of Cu or Ag, HSE06 missed the measured gap by 0.35 eV on average, and was usually too narrow.", "The remaining notes are on the crystal's structure and ground state.", "r²SCAN puts Cu's and Ag's filled d levels too high, so such a compound's gap is typically 0.6 to 1.1 eV too narrow, and can close."], "caution": "Some of these results are doubtful; see the notes after them.", "values": {"refractive_index_at_long_wavelengths": 2.78, "electronic_permittivity": 7.73, "refractive_index_at_589_nm": 3.1, "refractive_index_at_589_nm_by_polarisation": {"nearly perpendicular to the bc plane": 3.06, "at 5° from c": 3.12, "along b": 3.12}, "birefringence_at_long_wavelengths": 0.034, "birefringence_at_589_nm": 0.064, "abbe_number": null, "onset_of_direct_absorption_at_1_per_μm_eV": 1.65, "onset_above_band_gap_eV": 0.11, "onset_of_direct_absorption_at_10_per_μm_eV": 2.71, "direct_absorption_at_589_nm_per_μm": 4.9, "efficiency_of_an_ideal_solar_cell_0.5_μm_thick_by_direct_absorption_percent": 28.2}, "structure": {"cell": {"a": 12.236, "b": 5.542, "c": 5.526, "beta": 116.52}, "sites": [["Cu", "4c", 0.1178, 0, 0.8518], ["Ga", "4c", 0.1232, 0.4804, 0.3787], ["Se", "2a", 0, 0.7396, 0], ["Se", "4c", 0.2502, 0.735, 0.7567], ["S", "2b", 0, 0.241, 0.5]], "relaxed_in": "r²SCAN", "starting_structure": "a calculated one from the Open Quantum Materials Database"}, "ground_state": {"method": "r²SCAN", "program": "dft", "energy_above_hull_meV_per_atom": 4, "magnetic_order": "none"}, "notes_on_the_results": {"notes": ["Every transition is moved up by 0.81 eV, which makes the least direct gap 1.54 eV, as in HSE06. That is also its band gap.", "The transition across r²SCAN's least direct gap, at Γ, is allowed: its Kane energy 2|p|²/m is 2.0 eV, as a mean over polarisations. Another strong transition lies only 0.14 eV higher, and isn't counted.", "Some polarisation reaches 1 per μm at 1.56 eV, and at 1.71 eV all of them do, a spread of 0.15 eV.", "Up to 9 eV, the mean ε₂, smoothed, has peaks of 7.4 at 3.2 eV, 7.8 at 5.1 eV and 9.9 at 7.0 eV.", "Light of 589 nm lies above the direct gap, so the index there is the real part of a complex one, which we haven't tested and which can change fast with the wavelength. The mean index rises by 0.1477 from 656 to 486 nm, for an Abbe number of 14.2, which doesn't count, since the crystal absorbs at or near those wavelengths.", "Sunlight (AM1.5G) offers 27.6 mA/cm² above the band gap of 1.54 eV, of which a film 500 nm thick on a mirror, with no reflection at its front, absorbs 24.7. With only the radiative loss of a perfect absorber with that gap, a film's efficiency would be 28.2%. That is as uncertain as the absorption near the edge.", "The shift exceeds the gap that it corrects, so the strength of the absorption near the edge is uncertain."]}, "run_times": {"this_property": ["HSE06 single point (8 atoms, 5×5×5 k-mesh): 52 s on 16 vCPUs (AMD EPYC).", "r²SCAN single point with independent-particle optics, 2 runs (8 atoms, 200 k-points): 31 s (1 k-point for the optics, 12 empty bands) and 11 min (33 empty bands) on 4 vCPUs (AMD EPYC).", "Together these used 60 vCPU-minutes."]}}